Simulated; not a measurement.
{"guest": "P", "face": "NiSi(010)", "about": "P in place of Ni, from the face inwards. That bears on whether it gathers at the face of a growing film of NiSi, or is buried in it. The face was cut from the crystal with a = 5.16, b = 3.36, c = 5.60 Å, with Ni and Si outermost.", "method": "Plane-wave PAW DFT in VASP 6.6.1, with its usual datasets at 450 eV. rev-vdW-DF2 made the structures, from the proposals of the learned potential PET-MAD. RPBE, BEEF-vdW and r²SCAN+rVV10 are single points on those, with all lengths scaled to each one's own lattice. The face is an ideal one, in a small cell with no other defect, and energies are electronic unless they say otherwise. The slab is Ni28Si28, 10.0 Å thick with its lowest 16 atoms held, in a cell of 0.58 nm² by 23.6 Å. Its k-mesh is 3×3 for structures and 5×5 for energies, which are extrapolated from a Gaussian smearing of 0.2 eV, and have a dipole correction. The slab's runs have no spin, and each state was tested for a magnet from one start in rev-vdW-DF2. Against rev-vdW-DF2's, lengths are +1.0% in RPBE, +0.5% in BEEF-vdW, -0.8% in r²SCAN+rVV10. The guest is counted from PH3 less 3/2 H2, in the gas, and the atom that it replaces from ferromagnetic solid Ni, which needn't be in equilibrium with this compound.", "search": "One Ni atom was replaced in each of 4 of its planes. At each site, PET-MAD relaxed 32 starts up to 1.5 Å off the site, and DFT the lowest one or two that stayed within 2.4 Å of it and left the other atoms on theirs. Any structure in which whole planes of the film had slid was set aside, even if lower, since these values are for the unfaulted film. The guest may be lower between the atoms, on top of the face, or where a neighbour has filled the site, none of which is sought here, and nor is any barrier.", "known_errors": ["Our check against measurements, mostly quoted ones, had only lone atoms in pure metals, with no halogen and only two on a lattice site. It added the interstitials' zero-point energies. For the deepest H's energy against the enthalpy of solution in the bulk, in 14 cases (H), rev-vdW-DF2 was off by a mean 0.11 eV (24% of their mean size), and by 21% in the changes between them, which met our mark. The first figure is 42% in RPBE, 52% in BEEF-vdW and 23% in r²SCAN+rVV10. For the face's state against the deepest, beside the enthalpy of segregation, in 15 cases (C, S, Si and H), rev-vdW-DF2 was off by a mean 0.29 eV (23% of their mean size), and by 56% in the changes between them, which missed our mark. The first figure is 25% in RPBE, 25% in BEEF-vdW and 30% in r²SCAN+rVV10. Those on a lattice site were off by 0.70 eV (50%) and 0.75 eV (79%), against measurements that we had marked beforehand as weak.", "In random samples, the differences between a case's states and tops moved by a mean 0.01 eV (1% of their mean size) and at most 0.10 eV, in 174 cases, with two more k-points each way in rev-vdW-DF2. Lone atoms' formation energies then moved by a mean 0.01 eV (1% of their mean size) and at most 0.14 eV, in 171 cases. The Bader charges' grid wasn't tested.", "Our DFT code, a second code with its own datasets, differed on the energies between states and tops by a mean 0.02 eV (1% of their mean size) and at most 0.14 eV, in 122 cases, and in r²SCAN+rVV10 by a mean 0.02 eV (1% of their mean size) and at most 0.15 eV, in 122 cases. It didn't repeat the formation energies.", "On lattice sites, a larger slab moved those differences in rev-vdW-DF2 by a mean 0.11 eV (13% of their mean size) and at most 0.53 eV, in 18 cases, and the formation energies by a mean 0.09 eV (5% of their mean size) and at most 0.59 eV, in 20 cases.", "Between the atoms, a larger slab moved those differences in rev-vdW-DF2 by a mean 0.08 eV (4% of their mean size) and at most 0.37 eV, in 9 cases, and the formation energies by a mean 0.05 eV (4% of their mean size) and at most 0.20 eV, in 9 cases.", "With three times the starts, on the same potential, 1 of 119 states and 1 of 15 tops were new or over 0.05 eV lower."], "sites": [{"site_under_the_outermost_atoms_Å": 0.1, "the_guest_lies": "beside or over the vacancy, rather than in it", "formation_energy_eV": {"rev-vdW-DF2": -0.04, "RPBE": 0.39, "BEEF-vdW": 0.1, "r²SCAN+rVV10": 0.05, "range": "0.43 eV, 297% of their mean size", "signs": "differ"}, "energy_over_that_at_5.0_Å_eV": {"rev-vdW-DF2": -2.64, "RPBE": -2.6, "BEEF-vdW": -2.61, "r²SCAN+rVV10": -2.97, "range": "0.37 eV, 14% of their mean size", "signs": "agree"}, "in_rev-vdW-DF2": {"move_off_the_site_Å": 1.77, "height_over_the_clean_face's_outermost_atoms_Å": 0.75, "nearest_neighbours_Å": {"Si": [2.22, 2.23], "Ni": [2.46]}, "bader_charge_e": -0.93, "largest_move_of_a_film_atom_Å": 0.28, "it_and_its_neighbours_Å": "P 0.00 0.00 0.75; Si 1.42 1.56 0.06; Si -1.95 0.82 0.05; Ni -0.27 0.56 -1.62"}}, {"site_under_the_outermost_atoms_Å": 1.6, "the_guest_lies": "beside or over the vacancy, rather than in it", "formation_energy_eV": {"rev-vdW-DF2": 1.51, "RPBE": 1.96, "BEEF-vdW": 1.7, "r²SCAN+rVV10": 1.78, "range": "0.45 eV, 26% of their mean size", "signs": "agree"}, "energy_over_that_at_5.0_Å_eV": {"rev-vdW-DF2": -1.09, "RPBE": -1.03, "BEEF-vdW": -1.01, "r²SCAN+rVV10": -1.24, "range": "0.23 eV, 21% of their mean size", "signs": "agree"}, "in_rev-vdW-DF2": {"move_off_the_site_Å": 1.45, "height_over_the_clean_face's_outermost_atoms_Å": -0.35, "nearest_neighbours_Å": {"Si": [2.24, 2.41, 2.48, 2.51], "Ni": [2.25, 2.36]}, "bader_charge_e": -0.92, "largest_move_of_a_film_atom_Å": 1.22, "it_and_its_neighbours_Å": "P 0.00 0.00 -0.35; Si 0.76 -1.57 1.05; Ni -1.25 1.86 -0.14; Ni -1.02 -1.73 -1.59; Si 2.11 -0.11 -1.50; Si -2.03 0.44 -1.71; Si 1.11 2.21 0.08"}}, {"site_under_the_outermost_atoms_Å": 3.3, "the_guest_lies": "in the site", "formation_energy_eV": {"rev-vdW-DF2": 2.44, "RPBE": 2.84, "BEEF-vdW": 2.56, "r²SCAN+rVV10": 2.83, "range": "0.40 eV, 15% of their mean size", "signs": "agree"}, "energy_over_that_at_5.0_Å_eV": {"rev-vdW-DF2": -0.16, "RPBE": -0.15, "BEEF-vdW": -0.15, "r²SCAN+rVV10": -0.19, "range": "0.04 eV, 25% of their mean size", "signs": "agree"}, "in_rev-vdW-DF2": {"move_off_the_site_Å": 0.4, "height_over_the_clean_face's_outermost_atoms_Å": -3.21, "nearest_neighbours_Å": {"Si": [2.29, 2.31, 2.44, 2.44, 2.63, 2.64], "Ni": [2.51, 2.55]}, "bader_charge_e": -1.07, "largest_move_of_a_film_atom_Å": 0.39, "it_and_its_neighbours_Å": "P 0.00 0.00 -3.21; Si -0.15 1.34 -5.06; Si -0.18 1.39 -1.37; Si -2.34 0.70 -3.22; Si 2.43 -0.22 -3.22; Ni 1.44 2.06 -3.25; Ni -1.95 -1.64 -3.25; Si -0.40 -1.89 -1.42; Si -0.40 -1.89 -5.01"}}, {"site_under_the_outermost_atoms_Å": 5.0, "the_guest_lies": "in the site", "formation_energy_eV": {"rev-vdW-DF2": 2.6, "RPBE": 2.99, "BEEF-vdW": 2.71, "r²SCAN+rVV10": 3.02, "range": "0.42 eV, 15% of their mean size", "signs": "agree"}, "in_rev-vdW-DF2": {"move_off_the_site_Å": 0.35, "height_over_the_clean_face's_outermost_atoms_Å": -4.9, "nearest_neighbours_Å": {"Si": [2.31, 2.31, 2.44, 2.45, 2.63, 2.65], "Ni": [2.52, 2.57]}, "bader_charge_e": -1.04, "largest_move_of_a_film_atom_Å": 0.36, "it_and_its_neighbours_Å": "P 0.00 0.00 -4.90; Si 0.19 -1.38 -3.06; Si 0.17 -1.37 -6.75; Si 2.34 -0.72 -4.91; Si -2.45 0.15 -4.90; Ni -1.43 -2.08 -4.91; Ni 1.99 1.62 -4.91; Si 0.45 1.87 -3.11; Si 0.45 1.88 -6.70"}}], "doubts": ["Some of these results are doubtful; see the notes after them."], "notes_on_the_results": {"doubts": ["The state at 0.1 Å isn't the lowest that was found. A structure with one of the film's atoms moved by over 1.5 Å lies 0.07 eV lower, in rev-vdW-DF2 on the structures' mesh, and such structures weren't sought for themselves.", "The state at 1.6 Å has one of the film's atoms 1.2 Å off its site, so its energy includes that rearrangement.", "The state at 1.6 Å isn't the lowest that was found. A structure with the guest over 2.4 Å from the site lies 1.29 eV lower, in rev-vdW-DF2 on the structures' mesh, and such structures weren't sought for themselves."]}, "run_times": ["rev-vdW-DF2 single points on a crystal at several volumes in VASP, 2 runs (1 to 8 atoms): 356 to 1,259 s each on 16 vCPUs (AMD EPYC).", "RPBE single points on a crystal at several volumes in VASP, 2 runs (1 to 8 atoms): 41 to 200 s each on 16 vCPUs (AMD EPYC).", "BEEF-vdW single points on a crystal at several volumes in VASP, 2 runs (1 to 8 atoms): 380 to 592 s each on 16 vCPUs (AMD EPYC).", "r²SCAN+rVV10 single points on a crystal at several volumes in VASP, 2 runs (1 to 8 atoms): 106 to 719 s each on 16 vCPUs (AMD EPYC).", "a search with the learned potential PET-MAD, 5 runs (56 atoms): 50 to 85 s each on 16 vCPUs (AMD EPYC, Intel Xeon).", "rev-vdW-DF2 relaxation of a slab in VASP, with the learned potential PET-MAD choosing the steps, 9 runs (56 atoms): 355 to 631 s each on 16 vCPUs (AMD EPYC, Intel Xeon).", "rev-vdW-DF2 single point on a slab in VASP, with Bader's charges by critic2, 6 runs (56 atoms): 396 to 652 s each on 16 vCPUs (AMD EPYC).", "RPBE, BEEF-vdW and r²SCAN+rVV10 single points on a slab in VASP, 5 runs (56 atoms): 1,875 to 3,143 s each on 16 vCPUs (AMD EPYC, Intel Xeon).", "rev-vdW-DF2 test for spin in VASP, 5 runs (56 atoms): 1,336 to 3,174 s each on 16 vCPUs (AMD EPYC, Intel Xeon).", "rev-vdW-DF2 relaxation of a molecule, and its single points in four functionals, in VASP, 2 runs (2 to 4 atoms): 132 to 197 s each on 16 vCPUs (AMD EPYC)."]}